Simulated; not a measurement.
{"material": "amorphous Si₀.₆Ti₀.₄O₁.₂₂N₀.₅₂ on GaN", "family": "amorphous insulators on GaN and silicon carbide", "design": {"channel": "GaN", "host": "Si", "guest": "Ti", "share": 0.4, "nitrogen": 0.3}, "what": "one cell of amorphous Si₀.₆Ti₀.₄O₁.₂₂N₀.₅₂", "formula": "Ti17N22O51Si25", "method": "Quenched from the melt with the learned potential PET-MAD, which also gave the vibrations, and relaxed with its cell in r²SCAN (our DFT code). The gap with vibrations is from one snapshot, so its difference from the gap at rest is noisy. A gap is at Γ. It passes over one filled level for every 20 anions, and up to as many empty ones that are spread over fewer than ten atoms. The optical permittivity is from r²SCAN in VASP.", "check_against_measurements": {"summary": "Barriers for holes were compared with 18 photoemission values from three groups, mostly of simple oxides on GaN. A change of insulator within one group's values was 0.63 eV off, against 1.03 eV for predicting no change, but among the metal oxides alone it was hardly better than predicting no change. Barriers for electrons failed the same check (1.6 eV off, no better than no change), and oxynitrides, the interface's own dipole and the other properties are unchecked.", "properties": {"barrier for holes": {"bar": "missed, with an error in a change of 0.63 eV, where 0.5 was allowed and predicting no change gives 1.03", "least_change_taken_as_resolved": "0.65 eV"}}, "failed": {"barrier for electrons": "an error in a change of 1.63 eV, against a bar of 0.50 and 1.60 for predicting no change"}}, "known_limit": "Against 12 measured cases on GaN and SiC, ten of this method's conduction edges were within about 0.8 eV, as often high as low. MgO's was about 3 eV too low, and that of an oxide of Al and Ti 1.5 eV too high. So a change in the barrier for electrons between insulators was no better than predicting none.", "caveats": ["By our own rule, a cell is partly crystallised if its cations' strongest Bragg peak is over half a perfect crystal's. Glassy ones have 0.15 to 0.4 of it, and some lie between.", "The hybrid's gaps of these glasses can miss those of real films by about 2 eV either way. Silica's is 9.9 eV against a measured 8.9 (Afanas'ev and Stesmans, 2000), and MgO's barriers on GaN are 2.3 eV for holes and 0.1 for electrons, against a measured 1.2 and 2.8 (Supardan and colleagues, 2019)."], "quench_ps": 14.1, "partly_crystallised": false, "density_g_cm3": 2.831, "optical_permittivity_zz": 3.617, "gap_ev": {"r2scan": 2.93, "hse06": 4.069, "dielectric_dependent_pbe0": 5.087, "dielectric_dependent_pbe0_with_vibrations": 4.988}, "cations": {"Si": {"anions_around": 4.0, "median_bond_angstrom": 1.657}, "Ti": {"anions_around": 4.882, "median_bond_angstrom": 1.908}}, "largest_force_left_ev_angstrom": 0.041, "structure_from_learned_potential": {"lattice_angstrom": [[11.58, 0.0, 0.0], [0.0, 11.58, 0.0], [0.0, 0.0, 11.58]], "sites_fractional": [["N", 0.0967, 0.8884, 0.5011], ["Si", 0.3785, 0.998, 0.1309], ["N", 0.6892, 0.4238, 0.2486], ["N", 0.4801, 0.3122, 0.8599], ["Si", 0.799, 0.2297, 0.9367], ["O", 0.8109, 0.3701, 0.9091], ["Ti", 0.6317, 0.0264, 0.0313], ["Ti", 0.3079, 0.752, 0.2914], ["Ti", 0.1677, 0.3901, 0.8758], ["O", 0.0699, 0.177, 0.698], ["O", 0.2828, 0.4227, 0.7747], ["Si", 0.0341, 0.7731, 0.2031], ["O", 0.5721, 0.9574, 0.388], ["Ti", 0.8464, 0.1472, 0.1984], ["O", 0.0561, 0.1955, 0.1816], ["O", 0.2762, 0.6745, 0.8954], ["Si", 0.4515, 0.0242, 0.3816], ["Ti", 0.3296, 0.2253, 0.5219], ["N", 0.3868, 0.2379, 0.6726], ["Ti", 0.5592, 0.5006, 0.3158], ["N", 0.2401, 0.0583, 0.1038], ["N", 0.8849, 0.272, 0.6195], ["O", 0.0771, 0.8112, 0.8716], ["O", 0.8802, 0.1737, 0.8367], ["O", 0.673, 0.1708, 0.9512], ["Ti", 0.055, 0.1975, 0.5384], ["O", 0.8349, 0.9279, 0.5154], ["N", 0.2059, 0.1205, 0.5186], ["Ti", 0.6918, 0.976, 0.2756], ["N", 0.1197, 0.012, 0.32], ["O", 0.8701, 0.2018, 0.0541], ["Ti", 0.3477, 0.6093, 0.0385], ["N", 0.4313, 0.0707, 0.2444], ["O", 0.2771, 0.3653, 0.4574], ["O", 0.8615, 0.2701, 0.2901], ["O", 0.3262, 0.6301, 0.1972], ["O", 0.2899, 0.8898, 0.9381], ["Si", 0.9287, 0.5307, 0.1579], ["Ti", 0.417, 0.2375, 0.2485], ["N", 0.9432, 0.6061, 0.8133], ["O", 0.9169, 0.5076, 0.6023], ["Si", 0.562, 0.7091, 0.455], ["Si", 0.0917, 0.326, 0.1286], ["N", 0.64, 0.8784, 0.1519], ["Si", 0.8104, 0.3936, 0.3223], ["Si", 0.3532, 0.8219, 0.5346], ["Ti", 0.9366, 0.4683, 0.9045], ["O", 0.266, 0.8308, 0.6459], ["O", 0.4848, 0.7314, 0.3374], ["O", 0.9884, 0.4202, 0.0853], ["N", 0.6922, 0.0994, 0.1749], ["Si", 0.2038, 0.1433, 0.9815], ["O", 0.0678, 0.31, 0.4253], ["O", 0.5281, 0.036, 0.7662], ["Si", 0.6775, 0.5007, 0.1222], ["Si", 0.9583, 0.2453, 0.7468], ["O", 0.8606, 0.0059, 0.28], ["O", 0.392, 0.4658, 0.0067], ["O", 0.4753, 0.4569, 0.6589], ["O", 0.8533, 0.7254, 0.6179], ["Si", 0.1858, 0.3339, 0.354], ["Si", 0.8245, 0.4023, 0.5868], ["O", 0.1609, 0.7644, 0.2625], ["Si", 0.6595, 0.9821, 0.7646], ["Si", 0.5926, 0.5194, 0.6168], ["N", 0.5886, 0.604, 0.1774], ["N", 0.2554, 0.2203, 0.2841], ["N", 0.6668, 0.855, 0.6851], ["O", 0.6907, 0.765, 0.464], ["O", 0.9059, 0.4936, 0.2882], ["O", 0.4474, 0.155, 0.4392], ["Ti", 0.1008, 0.6662, 0.8254], ["O", 0.3028, 0.1396, 0.8855], ["Si", 0.4896, 0.3625, 0.997], ["Si", 0.9416, 0.6293, 0.6655], ["N", 0.0837, 0.6783, 0.6534], ["O", 0.74, 0.068, 0.6919], ["O", 0.1149, 0.5267, 0.9312], ["O", 0.0498, 0.8649, 0.0992], ["O", 0.3722, 0.8619, 0.1821], ["Si", 0.3729, 0.7829, 0.9021], ["N", 0.4822, 0.7697, 0.5643], ["Si", 0.194, 0.9917, 0.4466], ["Si", 0.4087, 0.3679, 0.7416], ["O", 0.097, 0.0618, 0.9338], ["Si", 0.5517, 0.7637, 0.6954], ["N", 0.0194, 0.3641, 0.8143], ["Si", 0.167, 0.1133, 0.2278], ["O", 0.4584, 0.7976, 0.7936], ["O", 0.4602, 0.381, 0.3073], ["N", 0.4538, 0.725, 0.0127], ["O", 0.4715, 0.0129, 0.0256], ["Ti", 0.9703, 0.9392, 0.3966], ["O", 0.7032, 0.4393, 0.65], ["O", 0.96, 0.0933, 0.4772], ["Ti", 0.1338, 0.9158, 0.9744], ["O", 0.7151, 0.1329, 0.445], ["O", 0.0023, 0.6471, 0.1467], ["O", 0.614, 0.4244, 0.0232], ["N", 0.5769, 0.562, 0.4732], ["Ti", 0.4369, 0.1579, 0.8053], ["O", 0.8095, 0.5431, 0.0809], ["N", 0.1702, 0.2861, 0.0098], ["Si", 0.7622, 0.822, 0.5733], ["O", 0.9498, 0.8054, 0.3082], ["O", 0.6031, 0.6335, 0.7002], ["Si", 0.155, 0.7753, 0.5716], ["O", 0.6886, 0.9524, 0.9005], ["O", 0.2631, 0.7254, 0.4689], ["N", 0.3387, 0.9347, 0.4362], ["Ti", 0.5331, 0.76, 0.1614], ["O", 0.7831, 0.402, 0.4552], ["O", 0.1453, 0.405, 0.235], ["Ti", 0.8061, 0.1082, 0.552], ["O", 0.4516, 0.2688, 0.0957]]}, "structure_after_r2scan": {"lattice_angstrom": [[11.559, -0.134, 0.086], [-0.134, 11.596, 0.204], [0.086, 0.204, 11.557]], "sites_fractional": [["N", 0.0974, 0.89, 0.5059], ["Si", 0.3772, 0.0013, 0.133], ["N", 0.6913, 0.419, 0.245], ["N", 0.4821, 0.3198, 0.8567], ["Si", 0.7986, 0.2255, 0.9371], ["O", 0.8051, 0.3664, 0.9087], ["Ti", 0.6303, 0.0169, 0.0315], ["Ti", 0.3068, 0.7515, 0.2939], ["Ti", 0.1628, 0.3935, 0.871], ["O", 0.0718, 0.1858, 0.6976], ["O", 0.2797, 0.4182, 0.7679], ["Si", 0.0345, 0.773, 0.2055], ["O", 0.5771, 0.9629, 0.3887], ["Ti", 0.8468, 0.1465, 0.2011], ["O", 0.0565, 0.1967, 0.1841], ["O", 0.2691, 0.6765, 0.9007], ["Si", 0.4562, 0.0273, 0.3817], ["Ti", 0.3381, 0.2268, 0.5213], ["N", 0.3929, 0.2363, 0.674], ["Ti", 0.5667, 0.4962, 0.3179], ["N", 0.2422, 0.0638, 0.1053], ["N", 0.8816, 0.2726, 0.6208], ["O", 0.0726, 0.8143, 0.8685], ["O", 0.8819, 0.1725, 0.8394], ["O", 0.6723, 0.1639, 0.9516], ["Ti", 0.0624, 0.1966, 0.537], ["O", 0.8359, 0.9302, 0.5162], ["N", 0.2111, 0.1224, 0.5176], ["Ti", 0.6945, 0.9633, 0.2733], ["N", 0.1229, 0.0126, 0.3229], ["O", 0.8703, 0.2023, 0.055], ["Ti", 0.3393, 0.607, 0.0425], ["N", 0.4327, 0.0722, 0.2443], ["O", 0.2824, 0.3636, 0.4538], ["O", 0.8604, 0.2667, 0.293], ["O", 0.3322, 0.631, 0.2017], ["O", 0.29, 0.892, 0.9349], ["Si", 0.9308, 0.5304, 0.1558], ["Ti", 0.4201, 0.239, 0.2457], ["N", 0.9352, 0.6069, 0.8156], ["O", 0.9109, 0.5083, 0.6035], ["Si", 0.5621, 0.7098, 0.4527], ["Si", 0.0936, 0.3276, 0.1269], ["N", 0.6366, 0.8727, 0.1513], ["Si", 0.8101, 0.3894, 0.3219], ["Si", 0.3534, 0.8201, 0.5362], ["Ti", 0.9302, 0.466, 0.9053], ["O", 0.2651, 0.826, 0.648], ["O", 0.4859, 0.7344, 0.3355], ["O", 0.9891, 0.4201, 0.0862], ["N", 0.6936, 0.0912, 0.1768], ["Si", 0.2064, 0.1465, 0.9812], ["O", 0.0725, 0.3127, 0.4234], ["O", 0.5288, 0.0353, 0.7667], ["Si", 0.6788, 0.5011, 0.1199], ["Si", 0.9579, 0.2484, 0.7457], ["O", 0.8619, 0.0035, 0.2826], ["O", 0.3887, 0.4687, 0.005], ["O", 0.4695, 0.4579, 0.649], ["O", 0.8484, 0.7244, 0.6176], ["Si", 0.1916, 0.335, 0.3498], ["Si", 0.8199, 0.4007, 0.5862], ["O", 0.1598, 0.757, 0.2642], ["Si", 0.6573, 0.9767, 0.7656], ["Si", 0.5924, 0.5187, 0.6146], ["N", 0.5924, 0.6017, 0.1799], ["N", 0.2577, 0.223, 0.2812], ["N", 0.663, 0.8536, 0.6837], ["O", 0.6899, 0.771, 0.4621], ["O", 0.9078, 0.4907, 0.2871], ["O", 0.4516, 0.1573, 0.4366], ["Ti", 0.093, 0.6689, 0.8267], ["O", 0.309, 0.1442, 0.8872], ["Si", 0.4887, 0.3698, 0.9923], ["Si", 0.9349, 0.6282, 0.6665], ["N", 0.0784, 0.6755, 0.6552], ["O", 0.7465, 0.0632, 0.6994], ["O", 0.1096, 0.5268, 0.9269], ["O", 0.054, 0.867, 0.1004], ["O", 0.3681, 0.8635, 0.1833], ["Si", 0.3689, 0.7837, 0.9026], ["N", 0.4802, 0.7636, 0.563], ["Si", 0.1975, 0.9931, 0.4492], ["Si", 0.4071, 0.3677, 0.7387], ["O", 0.1007, 0.0646, 0.9322], ["Si", 0.5489, 0.7582, 0.6941], ["N", 0.0142, 0.368, 0.8118], ["Si", 0.1691, 0.1163, 0.2274], ["O", 0.4554, 0.7916, 0.7918], ["O", 0.4624, 0.3797, 0.3077], ["N", 0.4472, 0.7243, 0.0145], ["O", 0.4709, 0.0149, 0.0256], ["Ti", 0.9718, 0.9398, 0.3997], ["O", 0.6978, 0.4348, 0.6496], ["O", 0.9634, 0.0956, 0.4791], ["Ti", 0.1331, 0.9162, 0.9682], ["O", 0.7128, 0.1462, 0.461], ["O", 0.0027, 0.6499, 0.1455], ["O", 0.612, 0.4341, 0.0195], ["N", 0.5818, 0.5641, 0.4706], ["Ti", 0.4462, 0.1602, 0.8093], ["O", 0.8129, 0.5426, 0.0775], ["N", 0.1693, 0.2881, 0.0065], ["Si", 0.7603, 0.8228, 0.5734], ["O", 0.9518, 0.8063, 0.3116], ["O", 0.6018, 0.6296, 0.6991], ["Si", 0.1533, 0.7743, 0.5736], ["O", 0.6825, 0.9432, 0.9022], ["O", 0.2606, 0.7259, 0.4712], ["N", 0.3421, 0.9377, 0.4408], ["Ti", 0.5289, 0.752, 0.161], ["O", 0.7797, 0.4016, 0.4542], ["O", 0.1526, 0.4068, 0.2284], ["Ti", 0.8092, 0.1119, 0.5578], ["O", 0.4537, 0.2722, 0.0927]]}, "run_times": ["r²SCAN and HSE06 on the channel's crystal in our DFT code (4 atoms): 11 s on 16 vCPUs (Intel Xeon).", "melt, quench and vibrations of the glass with PET-MAD, 6 runs (115 atoms): 2,251 to 2,947 s each on 4 vCPUs (AMD EPYC).", "r²SCAN relaxation of the glass in our DFT code, 6 runs (115 atoms): 205 to 795 s each on 16 vCPUs (AMD EPYC, Intel Xeon).", "levels of the glass in our DFT code, once with HSE06 and twice with dielectric-dependent PBE0, 6 runs (115 atoms): 289 to 1,061 s each on 16 vCPUs (AMD EPYC, Intel Xeon).", "melt and quench of the insulator on the channel with PET-MAD, 10 runs (299 atoms): 1,010 to 1,672 s each on 16 vCPUs (AMD EPYC, Intel Xeon).", "r²SCAN relaxation of the stack in our DFT code, 10 runs (389 atoms): 369 to 965 s each on 16 vCPUs (AMD EPYC, Intel Xeon)."]}